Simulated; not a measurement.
{"formula": "Cs2KGdBr6", "space_group": "Fm-3m", "property": "band gap", "method": {"name": "HSE06, without phonons or spin–orbit coupling", "program": "dft", "known_error": "In our tests on ten ionic halides to which it gave 4 to 6 eV, HSE06 was 1.1 to 2.6 eV narrower than the measured band gap."}, "notes": ["HSE06 with spin–orbit coupling isn't set up here for magnets.", "The remaining notes are on the crystal's structure and ground state.", "r²SCAN+rVV10 can choose the wrong magnetic order, or give one to a crystal that really has none."], "caution": "The crystal's structure or ground state is in some doubt; see the notes after the results.", "values": {"band_gap_eV": 5.42, "gap_type": "direct", "valence_top_at": "Γ", "conduction_bottom_at": "Γ", "least_direct_gap_eV": 5.42, "band_gap_with_spin_orbit_eV": null}, "structure": {"cell": {"a": 11.69}, "sites": [["Cs", "8c", 0.25, 0.25, 0.25], ["K", "4a", 0, 0, 0], ["Gd", "4b", 0.5, 0.5, 0.5], ["Br", "24e", 0.2612, 0, 0]], "relaxed_in": "r²SCAN+rVV10", "starting_structure": "a guess, made by putting other elements into another crystal's structure, and relaxing or resizing it with learned potentials"}, "ground_state": {"method": "r²SCAN+rVV10", "program": "dft", "energy_above_hull_meV_per_atom": 26, "band_gap_eV": 3.77, "magnetic_order": "ferromagnetic", "kind_of_order_is_decided_in_this_method": false}, "notes_on_the_results": {"notes": ["Both edges belong to the majority spin.", "The remaining notes are on the crystal's structure and ground state.", "The magnetic order is undecided, since the lowest states are too close to rank with confidence. The spins lie 8.3 Å or more apart and hardly couple, so they would be paramagnetic at all but the lowest temperatures."]}, "run_times": {"this_property": ["HSE06 single point with band energies (10 atoms, 16 k-points, bands at 2 k-points, spin-polarised): 39 s on 16 vCPUs (Intel Xeon)."]}}